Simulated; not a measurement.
{"formula": "Y17Al12", "space_group": "I-43m", "property": "electric field gradients and quadrupole couplings", "method": {"name": "r²SCAN", "program": "dft", "known_error": "In our tests on 74 crystals, 83 quadrupole couplings of various elements lay typically 10% from the measured ones, and within 25% four times in five, though small ones can be far off."}, "notes": ["The gradients are for atoms at rest. Vzz is the tensor's principal value of largest size. A coupling is the size of eQVzz/h, for the isotope's tabulated quadrupole moment Q (Stone, IAEA, INDC(NDS)-0833, 2021). A site's number counts its element's sites in the structure's order."], "caution": "Some of these results are doubtful; see the notes after them.", "structure": {"cell": {"a": 11.236}, "sites": [["Y", "2a", 0, 0, 0], ["Y", "8c", 0.1675, 0.1675, 0.1675], ["Y", "24g", 0.1439, 0.1439, 0.451], ["Al", "24g", 0.087, 0.087, 0.7273]], "relaxed_in": "r²SCAN", "starting_structure": "a calculated one from the Alexandria database"}, "values": {"sites": {"Y1": {"Vzz_1e21_V_per_m2": 0.0}, "Y2": {"Vzz_1e21_V_per_m2": 7.49, "asymmetry": 0.0}, "Y3": {"Vzz_1e21_V_per_m2": 5.63, "asymmetry": 0.76}, "Al": {"Vzz_1e21_V_per_m2": 2.16, "asymmetry": 0.19, "Vzz_axis": "along ⟨111⟩", "isotope": "27Al", "quadrupole_coupling_size_MHz": 7.66, "highest_NQR_line_MHz": 2.28}}}, "ground_state": {"method": "r²SCAN", "program": "dft", "energy_above_hull_meV_per_atom": 98, "magnetic_order": "none"}, "notes_on_the_results": {"notes": ["By Löwdin's projections, Al's p orbital along the axis of Vzz holds 0.68 electrons, and the two across it 0.86 each on average. These counts move charge from anions to cations, so they compare only between sites with like neighbours, and to about 0.03 electron. In our tests an imbalance of under 0.2 electron followed the gradient poorly.", "At Y2 and Y3, a coarser mesh of k-points may change the gradient by up to a quarter, or by 0.04 × 10²¹ V/m² where it is small."]}, "run_times": {"this_property": ["r²SCAN single point with electric field gradients, 2 runs (29 atoms): 20 s (6×6×6 k-mesh) and 20 s (5×5×5 k-mesh) on 16 vCPUs (Intel Xeon).", "r²SCAN single point (29 atoms, 5×5×5 k-mesh): 31 s on 16 vCPUs (Intel Xeon).", "Together these used 19 vCPU-minutes."]}}